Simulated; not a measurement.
{"formula": "Y8AsP3Se4", "space_group": "R-3m", "property": "Bader charges", "method": {"name": "r²SCAN, with Bader's analysis of the density", "program": "our DFT code", "known_error": "In our tests on over 100 crystals, our DFT code's and VASP's mean charges of an element differed by 0.01 e in the median, and by about 0.3 e at most, in perchlorates, where our DFT code's match a calculation with all the electrons."}, "notes": ["A Bader charge is not an oxidation state: in a salt it's usually smaller, and in an alloy it also counts how the atoms share the space.", "Our own script averages the atoms' charges, and gives any maximum of the density on a bond between two like atoms of a non-metal or metalloid to those atoms.", "Electrons between the atoms, as in an electride, count as an atom's unless the density has a maximum there."], "structure": {"cell": {"a": 8.084, "c": 20.109}, "sites": [["Y", "6c", 0, 0, 0.2575], ["Y", "18h", 0.164, 0.836, 0.5898], ["As", "3a", 0, 0, 0], ["P", "9e", 0.5, 0, 0], ["Se", "3b", 0, 0, 0.5], ["Se", "9d", 0.5, 0, 0.5]], "relaxed_in": "r²SCAN", "starting_structure": "a calculated one from the Alexandria database"}, "values": {"mean_charges_e": {"Y": 1.78, "As": -1.97, "P": -2.07, "Se": -1.52}, "mean_basin_volumes_Å3": {"Y": 15.6, "As": 32.4, "P": 30.8, "Se": 32.4}}, "ground_state": {"method": "r²SCAN", "program": "our DFT code", "energy_above_hull_meV_per_atom": 1, "magnetic_order": "none"}, "run_times": {"this_property": ["Our DFT code, r²SCAN single point with Bader charges (16 atoms, 700 k-points): 26 s on 16 vCPUs (AMD EPYC)."]}}